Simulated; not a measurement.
{"formula": "YAg2Sb2", "space_group": "Cmcm", "property": "relaxed structure and formation energy", "method": {"name": "r²SCAN", "program": "dft", "known_error": "On compounds other than oxides and halides in our tests, it missed measured formation enthalpies by 0.06 eV per atom and volumes by 1.6% on average. Its competing phases and elements may have used any of our builds. Put on one zero, their energies agreed within 0.13 meV per atom in nine of ten, but about one magnetic run in fifty ended in another state."}, "notes": ["A learned potential took the relaxation's first steps, and DFT finished it. No distortion of lower symmetry was looked for, except any that an order of spins or orbitals brings, so the crystal may be unstable against one.", "The values with spin–orbit coupling rest on a further run, with no atom moved. All the others leave it out.", "The hull is built from a list of measured and predicted phases of these elements, in the same method. Most of those were relaxed by a learned potential and then loosely by DFT, which in a few left the potential's cell as it was.", "In our tests the cohesive energies of 22 transition metals missed by 0.4 eV per atom on average, and a compound carries its elements' errors in proportion.", "The states at the Fermi level are averaged over about 0.1 eV.", "A label such as Ag1 counts that element's sites, in the structure's order.", "The formation energy is relative to hcp Y (ferromagnetic in r²SCAN, unlike the real metal; the moments lower that metal by about 40 meV per Y atom), fcc Ag and rhombohedral Sb.", "Our list of phases has no other structure of this formula, so none was compared."], "values": {"formation_energy_eV_per_atom": -0.538, "energy_above_hull_meV_per_atom": 25, "cohesive_energy_eV_per_atom": 3.53, "band_gap_eV": 0.0, "states_at_fermi_level_per_eV_per_atom": 0.28, "unenhanced_sommerfeld_coefficient_mJ_per_K2_per_mol_of_atoms": 0.66, "density_g_per_cm3": 7.87, "volume_Å3_per_atom": 23.14, "magnetic_order": "none", "formation_energy_with_spin_orbit_eV_per_atom": -0.539, "band_gap_with_spin_orbit_eV": 0.0, "states_at_fermi_level_with_spin_orbit_per_eV_per_atom": 0.28, "dimensions_of_bonding": 3, "is_polar": false, "nearest_neighbours_Å": {"Ag–Sb": 2.87, "Ag–Ag": 2.88, "Sb–Sb": 3.04, "Y–Sb": 3.18}, "neighbours": {"Y": "8 Sb (4 at 3.18, 2 at 3.25 and 2 at 3.26 Å) and 4 Ag (2 at 3.55 and 2 at 3.57 Å) [distorted cuboctahedron]", "Ag1": "8 Ag (2 at 2.88, 2 at 2.90 and 4 at 3.04 Å), 2 Sb at 2.88 Å and 2 Y at 3.57 Å", "Ag2": "2 Sb at 2.87 Å, 8 Ag (2 at 2.90, 2 at 2.91 and 4 at 3.04 Å) and 2 Y at 3.55 Å", "Sb1": "4 Ag (2 at 2.87 and 2 at 2.88 Å) and 4 Y at 3.18 Å", "Sb2": "4 Sb at 3.04 Å and 4 Y (2 at 3.25 and 2 at 3.26 Å)"}, "lowest_mixture_of_other_formulas": [{"formula": "YAgSb2", "space_group": "P4/nmm", "share_of_atoms": 0.8, "formation_energy_eV_per_atom": -0.705, "structure_is_from": "the Materials Project"}, {"formula": "Ag", "share_of_atoms": 0.2}], "energy_above_that_mixture_meV_per_atom": 25}, "structure": {"cell": {"a": 4.313, "b": 24.993, "c": 4.292}, "sites": [["Y", "4c", 0, 0.1522, 0.25], ["Ag", "4c", 0, 0.5383, 0.25], ["Ag", "4c", 0, 0.9608, 0.25], ["Sb", "4c", 0, 0.3848, 0.25], ["Sb", "4c", 0, 0.7502, 0.25]], "relaxed_in": "r²SCAN", "before_relaxation": {"source": "a calculated one from the Alexandria database", "space_group": "Cmcm", "cell": {"a": 4.375, "b": 24.477, "c": 4.365}, "sites": [["Y", "4c", 0, 0.151, 0.25], ["Ag", "4c", 0, 0.5398, 0.25], ["Ag", "4c", 0, 0.9598, 0.25], ["Sb", "4c", 0, 0.3827, 0.25], ["Sb", "4c", 0, 0.75, 0.25]]}}, "notes_on_the_results": {"notes": ["No lower state came from starting with parallel spins.", "Its electrons could fill whole bands, but these overlap the next by at least 1.52 eV."]}, "run_times": {"relaxation_and_ground_state": ["The learned potential PET-MAD, first guess at the structure, which DFT may not use (10 atoms): 14 s on 4 vCPUs (AMD EPYC).", "r²SCAN single point, 5 runs (10 atoms): from 8 s (128 k-points, light settings) to 26 s (384 k-points) on 4 vCPUs (AMD EPYC), summing to 81 s.", "r²SCAN relaxation, 2 runs (10 atoms, 5 steps): 11 s (243 k-points) and 14 s (384 k-points) on 16 vCPUs (AMD EPYC).", "r²SCAN single point with band energies (10 atoms, 243 k-points, bands at 198 k-points): 11 s on 16 vCPUs (AMD EPYC).", "r²SCAN single point with density of states (10 atoms, 100 k-points, 800-point k-mesh for the density of states): 11 s on 16 vCPUs (AMD EPYC).", "r²SCAN+SOC single point with density of states (10 atoms, 100 k-points, 800-point k-mesh for the density of states): 36 s on 16 vCPUs (AMD EPYC).", "Together these used 28 vCPU-minutes."]}}